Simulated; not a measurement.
{"property": "hyperfine couplings of a paramagnetic defect, as ESR and ENDOR would see them", "host": "polar orthorhombic HfO₂", "formula": "HfO2", "defect": "Sc on a site of Hf next to Y on a site of Hf", "symbol": "Sc_Hf–Y_Hf", "charge": -1, "spin_S": "1/2", "method": "Every coupling is calculated by DFT, and not measured, in the plane-wave PAW program VASP 6.6.1 (a patched build), with the tensors as in Szász, Hornos, Marsman and Gali (Phys. Rev. B 88, 075202). Each is under its method's name: the screened hybrid HSE06; DD-PBE0, an unscreened hybrid with a share of 1/ε∞ = 0.212 of exact exchange (with ε∞ from r²SCAN in our DFT code); the meta-GGA r²SCAN; or the GGA PBEsol. With less exact exchange a trapped carrier tends to spread further. The cell has 144 sites, on r²SCAN's lattice from our DFT code, with the Γ point alone, a cutoff of 400 eV and the PAW files Hf_sv, O, Sc_sv and Y_sv. The starting structure and the spin came from an earlier search over sites, shapes and spins, in r²SCAN and HSE06 in our DFT code. HSE06 relaxed it at that spin, aiming at forces under 0.05 eV/Å. Each method was then made self-consistent at that one structure and spin, from HSE06's orbitals. The contact term includes VASP's perturbative term for the core's polarisation at O and Sc, which VASP finds with a GGA's potential in every method. It leaves out the frozen core's polarisation at Hf and Y. No quadrupole coupling is given for Hf, as the field gradient there depends too much on the PAW file or on spin–orbit coupling. The calculation is scalar-relativistic, with no spin–orbit coupling, and so has no g shift and no orbital term. It has no vibrations either. Nuclear spins, moments and abundances are from EasySpin's table, after Stone (IAEA INDC(NDS)-0658 and 0650).", "lab_check": "For nuclei other than transition-metal guests' own, the method passed its check against 73 measured couplings of 45 centres: HSE06's median error in a coupling's size was 7%, with 65 within 30%. DD-PBE0's was 7%, r²SCAN's 10% and PBEsol's 19%. HSE06's median error in 16 measured quadrupole couplings' sizes was 8%, and 58 of 71 centres had the point group of their source's model. Signs weren't checked, and many of the measured values were read from abstracts or from others' tables. Another 8 measured centres have no finished calculation.", "known_error": "In tests in HSE06 on a few centres, the largest coupling of the atom with the most spin changed by up to 7% in a cell twice as large (5 centres, in SiC, AlN, Si₃N₄ and HfO₂), by up to 3% with a higher cutoff and finer grids (9 centres), and by under 1% when relaxed further (10). In the first two of those tests, weaker couplings changed by up to 11% and 6%. All of those were at the Γ point. For five more centres in smaller cells of InGaZnO₄, In₂O₃ and ZnO, three of them at a mean-value point, the higher cutoff and finer grids changed none by over 4%. In narrower gaps the spin reaches further, and the errors are larger: for Se⁺ in Si, in PBEsol, 512 sites on a mesh changed the nearest Si's coupling by about 20%, and a weaker one by over a factor of two. Each PAW file was tested on a few small radicals or free ions, against all-electron X2C in PySCF in the same functional, with the coupling's operator by our own code. Each isotope below has VASP's error in a for the worst test with s-like spin, and for the worst with pure p or d spin, whose a comes from polarisation alone, where there was such a test. Those errors are percentages of the all-electron HSE06 value, and a positive one lies on the side away from zero. With p or d spin, much of r²SCAN's and PBEsol's difference from HSE06 in a is this error in the core's treatment, so b and the atoms' spins compare the functionals more fairly. The field gradients weren't tested in that way. Quadrupole couplings of B, Zn, Ga, Ge and In may be somewhat off. Searching 61 defects again, with three times the random moves, found a lower state at 7 of their 183 stable charges (4%).", "definitions": "Couplings are for H = S·A·I, with the state's whole spin S, and include the sign of the isotope's magnetic moment. The isotropic part a is the contact term. The axial part b is half of the dipolar principal value of largest size, so an axial tensor has a + 2b along its axis and a − b across it. At g = 2, 28.0 MHz splits a line by 1 mT. Vzz is the electric field gradient's principal value of largest size, and η is |Vxx − Vyy|/|Vzz|. In the methods other than HSE06, b and Vzz are from the principal values whose axes lie nearest to HSE06's. An atom's spin is the net spin, in electrons, of all the space that is nearer to it than to any other atom, so a vacancy's is shared among its neighbours. The parts by angular momentum are those within its PAW sphere, which misses much of a diffuse orbital and can take in some of a neighbour's. Places are in Å from the defect's middle. They and the axes are in the Cartesian frame of the primitive cell below. A small v is a vacancy.", "notes": ["In the search this charge was never the lowest, at any Fermi level in the gap, so it would be seen only out of equilibrium, as after light or irradiation.", "In the search for starts this host's cell held electrons even around isovalent Zr, so a weakly held electron may be partly the host's own."], "structure_in_HSE06": {"in_words": "One Y lies on a 7-fold site of Hf, with 7 O at 2.15 to 2.43 Å. One Sc lies on a 7-fold site of Hf, with 7 O at 2.06 to 2.31 Å. Those two atoms are 3.88 Å apart.", "atoms_as_element_x_y_z_spin": ["Y -1.34 -1.41 -0.02 0.00", "Sc 1.34 1.41 0.02 -0.02", "O 0.68 -0.34 -0.86 0.61", "O -0.11 2.30 1.23 0.00", "O 2.57 2.68 1.24 0.00", "O -2.17 0.41 -0.82 0.01", "O 2.41 2.68 -1.34 0.00", "O 2.97 0.21 -0.80 0.34", "O -2.77 -2.46 1.26 0.01", "O 1.87 0.29 1.83 0.00", "O -0.73 -0.39 1.91 0.00", "O -0.17 -2.82 -1.38 0.00", "O -0.03 -2.82 1.26 0.00", "O -0.28 2.31 -1.35 0.00", "O -2.95 -2.47 -1.36 0.00"]}, "spin_on_all_atoms_by_element": {"HSE06": {"Hf": -0.02, "O": 1.03, "Sc": -0.02, "Y": 0.0}, "DD-PBE0": {"Hf": -0.02, "O": 1.03, "Sc": -0.02, "Y": 0.0}, "r²SCAN": {"Hf": -0.02, "O": 1.03, "Sc": -0.02, "Y": 0.0}, "PBEsol": {"Hf": -0.01, "O": 1.02, "Sc": -0.01, "Y": 0.0}}, "isotopes": {"⁴⁵Sc": {"I": "7/2", "γ/2π_MHz/T": 10.359, "Q_barn": -0.22, "natural_abundance_percent": 100.0, "tests_on_radicals": {"with pure d spin": {"all_electron_a_in_HSE06_MHz": -230, "VASP's_error_percent": {"HSE06": 3, "r²SCAN": -24, "PBEsol": 4}}, "with s-like spin": {"all_electron_a_in_HSE06_MHz": 1569, "VASP's_error_percent": {"HSE06": -4, "r²SCAN": 1, "PBEsol": -4}}, "VASP's_error_in_b_in_HSE06_percent": 13}}, "⁸⁹Y": {"I": "1/2", "γ/2π_MHz/T": -2.095, "natural_abundance_percent": 100.0, "tests_on_radicals": {"with pure d spin": "none", "with s-like spin": {"all_electron_a_in_HSE06_MHz": -782, "VASP's_error_percent": {"HSE06": 3, "r²SCAN": 4, "PBEsol": 3}}, "VASP's_error_in_b_in_HSE06_percent": 8}}, "¹⁷O": {"I": "5/2", "γ/2π_MHz/T": -5.774, "Q_barn": -0.0256, "natural_abundance_percent": 0.038, "tests_on_radicals": {"with s-like spin": {"all_electron_a_in_HSE06_MHz": -275, "VASP's_error_percent": {"HSE06": 3, "r²SCAN": 15, "PBEsol": 6}}, "with pure p spin": {"all_electron_a_in_HSE06_MHz": -58.8, "VASP's_error_percent": {"HSE06": 5, "r²SCAN": 69, "PBEsol": 19}}, "VASP's_error_in_b_in_HSE06_percent": 2}}, "¹⁷⁷Hf": {"I": "7/2", "γ/2π_MHz/T": 1.728, "Q_barn": 3.37, "natural_abundance_percent": 18.6, "tests_on_radicals": {"with pure d spin": "none", "with s-like spin": {"all_electron_a_in_HSE06_MHz": 511, "VASP's_error_percent": {"HSE06": 10, "r²SCAN": 10, "PBEsol": 12}}, "VASP's_error_in_b_in_HSE06_percent": -7}}}, "about_the_shells": "No symmetry was imposed on the runs. The approximate point group has those of the crystal's operations that keep the nearby atoms within 0.07 Å (0.2 Å in a flexible network, if its bonds match), and the main spins and their couplings within 15%, in HSE06 or on a mesh if one was run. Spins and tensors are averaged over it, since the supercell and its k-point often have less symmetry than the defect. Where they split like nuclei by more than that, the group found is too low. A shell is the nuclei of one element that lie about as far from the defect's middle and whose principal values match within about 5% of the largest, by symmetry or by chance. Its values are their mean, and its place, neighbours and axis are those of one of them. Only the defect's own atoms, those with the most spin and the most strongly coupled are given, and none that lies nearly as close to the defect's image in the next cell. The values are for one frozen structure, whose spin can be gathered on fewer atoms than ESR finds. A real centre that hops or tunnels between like distortions shows their average, and one on another of the host's sites may differ.", "approximate_point_group": "C1", "shells": [{"nucleus": "⁴⁵Sc", "count": 1, "role": "the defect's own", "place_Å": "1.34 1.41 0.02", "from_the_nearest_atom_with_the_most_spin_Å": 2.06, "neighbours": "7 O at 2.06 to 2.31 Å", "spin_on_each_atom": {"HSE06": -0.017, "DD-PBE0": -0.016, "r²SCAN": -0.016, "PBEsol": -0.011}, "spin_in_its_sphere_in_HSE06": {"s": -0.002, "p": -0.003, "d": -0.017}, "isotropic_a_MHz": {"HSE06": -19.2, "DD-PBE0": -18.2, "r²SCAN": -20.1, "PBEsol": -13.3}, "core's_part_of_a_in_HSE06_MHz": 2.36, "axial_b_MHz": {"HSE06": 0.6, "DD-PBE0": 0.58, "r²SCAN": 0.5, "PBEsol": 0.43}, "principal_values_in_HSE06_MHz": [-20.2, -19.3, -18.0], "axis_of_b_in_HSE06": "0.39 0.91 -0.12", "quadrupole_coupling_eQVzz/h_MHz": {"HSE06": 16.9, "DD-PBE0": 17.0, "r²SCAN": 17.6, "PBEsol": 17.3}, "η_in_HSE06": 0.68}, {"nucleus": "⁸⁹Y", "count": 1, "role": "the defect's own", "place_Å": "-1.34 -1.41 -0.02", "from_the_nearest_atom_with_the_most_spin_Å": 2.43, "neighbours": "7 O at 2.15 to 2.43 Å", "spin_on_each_atom": {"HSE06": 0.004, "DD-PBE0": 0.004, "r²SCAN": 0.003, "PBEsol": 0.003}, "spin_in_its_sphere_in_HSE06": {"p": 0.007, "d": 0.001, "f": 0.002}, "isotropic_a_MHz": {"HSE06": -2.74, "DD-PBE0": -2.61, "r²SCAN": -2.22, "PBEsol": -1.08}, "axial_b_MHz": {"HSE06": -1.95, "DD-PBE0": -1.94, "r²SCAN": -2.0, "PBEsol": -1.84}, "principal_values_in_HSE06_MHz": [-6.64, -0.83, -0.76], "axis_of_b_in_HSE06": "0.77 0.46 -0.44"}, {"nucleus": "¹⁷O", "count": 1, "role": "the one with the most spin in HSE06", "place_Å": "0.68 -0.34 -0.86", "neighbours": "1 Sc at 2.06 Å, 1 Hf at 2.13 Å, 1 O at 2.36 Å and 1 Y at 2.43 Å", "spin_on_each_atom": {"HSE06": 0.613, "DD-PBE0": 0.595, "r²SCAN": 0.547, "PBEsol": 0.467}, "spin_in_its_sphere_in_HSE06": {"s": 0.011, "p": 0.508}, "isotropic_a_MHz": {"HSE06": -49.7, "DD-PBE0": -45.7, "r²SCAN": -75.8, "PBEsol": -27.4}, "core's_part_of_a_in_HSE06_MHz": 81.0, "axial_b_MHz": {"HSE06": -94.4, "DD-PBE0": -91.7, "r²SCAN": -84.6, "PBEsol": -69.8}, "principal_values_in_HSE06_MHz": [-239, 45.2, 44.2], "axis_of_b_in_HSE06": "0.98 -0.12 0.16", "quadrupole_coupling_eQVzz/h_MHz": {"HSE06": -10.7, "DD-PBE0": -10.3, "r²SCAN": -9.15, "PBEsol": -7.38}, "η_in_HSE06": 0.27}, {"nucleus": "¹⁷O", "count": 1, "place_Å": "2.97 0.21 -0.80", "from_the_nearest_atom_with_the_most_spin_Å": 2.36, "neighbours": "2 Hf at 2.07 to 2.18 Å, 1 Sc at 2.18 Å and 1 O at 2.36 Å", "spin_on_each_atom": {"HSE06": 0.339, "DD-PBE0": 0.346, "r²SCAN": 0.347, "PBEsol": 0.335}, "spin_in_its_sphere_in_HSE06": {"s": 0.009, "p": 0.292}, "isotropic_a_MHz": {"HSE06": -49.9, "DD-PBE0": -46.6, "r²SCAN": -62.8, "PBEsol": -30.3}, "core's_part_of_a_in_HSE06_MHz": 47.2, "axial_b_MHz": {"HSE06": -55.0, "DD-PBE0": -55.9, "r²SCAN": -55.6, "PBEsol": -51.6}, "principal_values_in_HSE06_MHz": [-160, 5.65, 4.42], "axis_of_b_in_HSE06": "0.90 0.40 0.15", "quadrupole_coupling_eQVzz/h_MHz": {"HSE06": -4.81, "DD-PBE0": -4.94, "r²SCAN": -4.85, "PBEsol": -4.52}, "η_in_HSE06": 0.28}, {"nucleus": "¹⁷⁷Hf", "count": 1, "place_Å": "1.02 -1.45 -2.65", "from_the_nearest_atom_with_the_most_spin_Å": 2.13, "neighbours": "7 O at 2.04 to 2.21 Å", "spin_on_each_atom": {"HSE06": -0.009, "DD-PBE0": -0.009, "r²SCAN": -0.009, "PBEsol": -0.007}, "spin_in_its_sphere_in_HSE06": {"p": -0.001, "d": -0.009}, "isotropic_a_MHz": {"HSE06": -13.6, "DD-PBE0": -12.9, "r²SCAN": -12.8, "PBEsol": -10.3}, "axial_b_MHz": {"HSE06": -0.39, "DD-PBE0": -0.36, "r²SCAN": -0.3, "PBEsol": -0.17}, "principal_values_in_HSE06_MHz": [-14.4, -13.3, -13.1], "axis_of_b_in_HSE06": "0.65 -0.54 -0.54"}, {"nucleus": "¹⁷⁷Hf", "count": 1, "place_Å": "3.94 -1.45 -0.04", "from_the_nearest_atom_with_the_most_spin_Å": 3.55, "neighbours": "7 O at 2.07 to 2.23 Å", "spin_on_each_atom": {"HSE06": -0.004, "DD-PBE0": -0.004, "r²SCAN": -0.005, "PBEsol": -0.003}, "spin_in_its_sphere_in_HSE06": {"d": -0.004}, "isotropic_a_MHz": {"HSE06": -11.1, "DD-PBE0": -11.1, "r²SCAN": -12.6, "PBEsol": -11.1}, "axial_b_MHz": {"HSE06": -0.26, "DD-PBE0": -0.25, "r²SCAN": -0.23, "PBEsol": -0.17}, "principal_values_in_HSE06_MHz": [-11.6, -11.0, -10.7], "axis_of_b_in_HSE06": "0.67 -0.60 0.43"}, {"nucleus": "¹⁷O", "count": 1, "place_Å": "-0.75 -0.42 -3.26", "from_the_nearest_atom_with_the_most_spin_Å": 2.8, "neighbours": "3 Hf at 2.05 to 2.17 Å", "spin_on_each_atom": {"HSE06": 0.017, "DD-PBE0": 0.017, "r²SCAN": 0.02, "PBEsol": 0.022}, "spin_in_its_sphere_in_HSE06": {"s": 0.001, "p": 0.016}, "isotropic_a_MHz": {"HSE06": -4.23, "DD-PBE0": -4.07, "r²SCAN": -4.97, "PBEsol": -3.31}, "core's_part_of_a_in_HSE06_MHz": 2.52, "axial_b_MHz": {"HSE06": -3.23, "DD-PBE0": -3.28, "r²SCAN": -3.64, "PBEsol": -3.69}, "principal_values_in_HSE06_MHz": [-10.7, -1.09, -0.91], "axis_of_b_in_HSE06": "0.37 -0.07 0.92", "quadrupole_coupling_eQVzz/h_MHz": {"HSE06": 2.21, "DD-PBE0": 2.16, "r²SCAN": 2.06, "PBEsol": 1.93}, "η_in_HSE06": 0.65}, {"nucleus": "¹⁷O", "count": 1, "place_Å": "5.65 -0.40 -0.78", "from_the_nearest_atom_with_the_most_spin_Å": 4.97, "neighbours": "3 Hf at 2.05 to 2.14 Å", "spin_on_each_atom": {"HSE06": 0.02, "DD-PBE0": 0.022, "r²SCAN": 0.034, "PBEsol": 0.048}, "spin_in_its_sphere_in_HSE06": {"s": 0.001, "p": 0.018}, "isotropic_a_MHz": {"HSE06": -3.1, "DD-PBE0": -3.06, "r²SCAN": -5.57, "PBEsol": -2.98}, "core's_part_of_a_in_HSE06_MHz": 3.0, "axial_b_MHz": {"HSE06": -3.63, "DD-PBE0": -3.97, "r²SCAN": -5.84, "PBEsol": -7.57}, "principal_values_in_HSE06_MHz": [-10.4, 0.59, 0.47], "axis_of_b_in_HSE06": "0.86 -0.48 0.17", "quadrupole_coupling_eQVzz/h_MHz": {"HSE06": 1.38, "DD-PBE0": 1.3, "r²SCAN": 1.04, "PBEsol": 0.82}, "η_in_HSE06": 0.58}], "agreement_between_methods": {"about": "Each is against HSE06. The overlap is 1 − Σ|s − s′|/Σ(|s| + |s′|) over all atoms, and is 1 where their spins are the same. The counts and the mean are over the shells above that have a principal value of 5 MHz or more in HSE06, and the mean is of the changes' sizes, in the principal value whose axis lies nearest to that of HSE06's largest. DD-PBE0 has nearly HSE06's share of exact exchange in this host, so their agreement is little test.", "DD-PBE0": {"overlap_of_the_atoms'_spins": 0.98, "shells_with_the_same_sign_of_a": "8 of 8", "same_strongest_shell": true, "mean_change_in_the_largest_principal_value_percent": 3}, "r²SCAN": {"overlap_of_the_atoms'_spins": 0.94, "shells_with_the_same_sign_of_a": "8 of 8", "same_strongest_shell": true, "mean_change_in_the_largest_principal_value_percent": 15}, "PBEsol": {"overlap_of_the_atoms'_spins": 0.86, "shells_with_the_same_sign_of_a": "8 of 8", "same_strongest_shell": true, "mean_change_in_the_largest_principal_value_percent": 26}}, "host_crystal": {"space_group": "Pca2_1", "primitive_cell_Å": ["0.0000 5.0301 0.0000", "0.0000 0.0000 5.0588", "5.2461 0.0000 0.0000"], "supercell_matrix": [[-2, 1, -1], [1, -2, -1], [-1, -2, 1]], "nearest_image_Å": 12.4}, "run_times": ["a rough start in PBEsol or PBEsol+U, an HSE06 relaxation, and the couplings in HSE06 and then in the three other methods, in VASP (144 atoms): 5,505 s on 16 vCPUs (Intel Xeon)."]}